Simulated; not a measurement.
{"formula": "TiNbSnC", "space_group": "P6_3mc", "property": "relaxed structure and formation energy", "method": {"name": "r²SCAN", "program": "dft", "known_error": "On alloys and other crystals with few anions or none in our tests, it missed measured formation enthalpies by 0.05 eV per atom and volumes by 1.5% on average. Its competing phases and elements may have used any of our builds. Put on one zero, their energies agreed within 0.13 meV per atom in nine of ten, but about one magnetic run in fifty ended in another state."}, "notes": ["A learned potential took the relaxation's first steps, and DFT finished it. No distortion of lower symmetry was looked for, except any that an order of spins or orbitals brings, so the crystal may be unstable against one.", "The values with spin–orbit coupling rest on a further run, with no atom moved. All the others leave it out.", "The hull is built from a list of measured and predicted phases of these elements, in the same method. Most of those were relaxed by a learned potential and then loosely by DFT, which in a few left the potential's cell as it was.", "In our tests the cohesive energies of 22 transition metals missed by 0.4 eV per atom on average, and a compound carries its elements' errors in proportion.", "The states at the Fermi level are averaged over about 0.1 eV.", "r²SCAN puts grey tin, the reference for Sn, about 0.1 eV per atom too far below white tin, the metal (against the real difference in Mehl et al., arXiv:2010.07168). So a metal's formation energy can be about 0.1 eV too high for each Sn atom, as our fit to measured intermetallics also finds, with a wide scatter. That changes its energy above the hull only where elemental Sn is a competing phase."], "structure": {"cell": {"a": 3.179, "c": 13.956}, "sites": [["Ti", "2b", "1/3", "2/3", 0], ["Nb", "2b", "1/3", "2/3", 0.3332], ["Sn", "2b", "1/3", "2/3", 0.6651], ["C", "2a", 0, 0, 0.4221]], "relaxed_in": "r²SCAN", "before_relaxation": {"source": "a calculated one from the Open Quantum Materials Database", "space_group": "P6_3mc", "cell": {"a": 3.194, "c": 14.005}, "sites": [["Ti", "2b", "1/3", "2/3", 0], ["Nb", "2b", "1/3", "2/3", 0.3339], ["Sn", "2b", "1/3", "2/3", 0.6652], ["C", "2a", 0, 0, 0.4222]]}}, "values": {"formation_energy_eV_per_atom": -0.646, "energy_above_hull_meV_per_atom": 0, "cohesive_energy_eV_per_atom": 6.14, "band_gap_eV": 0.0, "states_at_fermi_level_per_eV_per_atom": 0.6, "unenhanced_sommerfeld_coefficient_mJ_per_K2_per_mol_of_atoms": 1.41, "density_g_per_cm3": 7.38, "volume_Å3_per_atom": 15.27, "magnetic_order": "none", "formation_energy_with_spin_orbit_eV_per_atom": -0.646, "band_gap_with_spin_orbit_eV": 0.0, "states_at_fermi_level_with_spin_orbit_per_eV_per_atom": 0.6, "dimensions_of_bonding": 3, "is_polar": true, "nearest_neighbours_Å": {"Ti–C": 2.13, "Nb–C": 2.22, "Ti–Sn": 2.95}, "neighbours": {"Ti": "3 C at 2.13 Å, 3 Sn at 2.95 Å, 3 Nb at 2.96 Å and 6 Ti at 3.18 Å", "Nb": "3 C at 2.22 Å, 3 Ti at 2.96 Å, 3 Sn at 2.98 Å and 6 Nb at 3.18 Å", "Sn": "3 Ti at 2.95 Å, 3 Nb at 2.98 Å and 6 Sn at 3.18 Å [anticuboctahedron]", "C": "3 Ti at 2.13 Å and 3 Nb at 2.22 Å [CTi₃Nb₃ octahedron, angles 86 to 96°]"}, "lowest_mixture_of_other_formulas": [{"formula": "Ti2Nb4Sn3C3", "space_group": "C2/c", "share_of_atoms": 0.5, "formation_energy_eV_per_atom": -0.591, "structure_is_from": "OQMD"}, {"formula": "Ti4Nb2Sn3C3", "space_group": "C2/c", "share_of_atoms": 0.5, "formation_energy_eV_per_atom": -0.697, "structure_is_from": "OQMD"}], "energy_above_that_mixture_meV_per_atom": -1}, "notes_on_the_results": {"notes": ["Through its 3 C, Ti shares edges with 3 Nb, and corners with 6 Ti (Ti–C–Ti 96°) and 3 Nb. Through its 3 C, Nb shares edges with 3 Ti, and corners with 3 Ti and 6 Nb (Nb–C–Nb 92°). That count leaves out Sn.", "The formation energy is relative to ω-Ti (lower in r²SCAN than its usual form), bcc Nb, grey Sn and graphite.", "Another structure of this formula, one from OQMD in space group P-6m2, lies 4 meV per atom above the crystal, which counts as a tie, and has nearly the same volume.", "No lower state came from starting with parallel or opposed spins."]}, "run_times": {"relaxation_and_ground_state": ["The learned potential PET-MAD, first guess at the structure, which DFT may not use (8 atoms): 9 s on 4 vCPUs (AMD EPYC).", "r²SCAN single point, 8 runs (8 atoms): from 7 s (363 k-points, light settings) to 22 s (1,024 k-points) on 4 vCPUs (AMD EPYC), summing to 1.9 min.", "r²SCAN single point, 3 runs (spin-polarised, light settings): from 17 s (16 atoms, 216 k-points) to 46 s (32 atoms, 108 k-points) on 16 vCPUs (AMD EPYC), summing to 82 s.", "r²SCAN relaxation (8 atoms, 432 k-points, 5 steps): 21 s on 4 vCPUs (AMD EPYC).", "r²SCAN relaxation (8 atoms, 1,024 k-points, 4 steps): 9 s on 16 vCPUs (AMD EPYC).", "r²SCAN single point with band energies (8 atoms, 432 k-points, bands at 164 k-points): 30 s on 4 vCPUs (AMD EPYC).", "r²SCAN single point with density of states (8 atoms, 243 k-points, 1,944-point k-mesh for the density of states): 22 s on 4 vCPUs (AMD EPYC).", "r²SCAN+SOC single point with density of states (8 atoms, 243 k-points, 1,944-point k-mesh for the density of states): 24 s on 16 vCPUs (AMD EPYC).", "Together these used 44 vCPU-minutes."]}}